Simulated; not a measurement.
{"formula": "ZnIn2VO6", "space_group": "P1", "property": "phonon spectrum", "method": {"name": "harmonic phonons by finite displacements in r²SCAN+U", "program": "The DFT code for the forces and phonopy 4.13 for the interpolation, with our own scripts for the force constants and sums", "known_error": "In our tests of r²SCAN on magnetic insulators, mostly with a U, the highest optical frequency at Γ, without any longitudinal shift, was typically 1% from the measured one and at worst 35% (17 crystals), and the entropy, which lacks the spins' part, up to 22% too low (4)."}, "notes": ["The force constants are from frozen waves at 8 distinct wavevectors, on a superlattice that is at least 10 Å across.", "The LO–TO splitting is from Born charges and ε∞ found by perturbation theory with PBEsol+U, on the crystal as relaxed in PBEsol+U, with a U of 2.4 eV on V, so the longitudinal modes and the highest frequency are less sure than the rest.", "The optical frequencies at Γ are without the shift of the longitudinal modes.", "The sums over the modes are given whether or not the crystal survives to each temperature, and leave out anharmonicity, thermal expansion and the spins' part.", "An instability between the calculated wavevectors could be missed, as could a weak one to a uniform strain.", "The Debye temperature is that of a Debye spectrum with the same mean frequency, and can lie far from the usual one, which rests on the sound waves.", "The dispersion's lines are in the reciprocal axes of the conventional cell, and run from Γ up to the wave that doubles the primitive cell. A point with * is interpolated, which is least sure for the lowest branches, and can make a real mode imaginary. At ζ = 0 the longitudinal modes have their shift for that direction.", "Wavevectors q are in the reciprocal axes of the conventional cell.", "The remaining notes are on the crystal's structure and ground state.", "r²SCAN+U can choose the wrong magnetic order, or give one to a crystal that really has none.", "A U can give moments to a compound with one d electron that really has none, as it does the metal SrVO₃, and VO₂, whose ions really pair."], "structure": {"cell": {"a": 5.214, "b": 5.319, "c": 5.572, "alpha": 117.06, "beta": 91.66, "gamma": 118.38}, "sites": [["Zn", "1a", 0, 0, 0], ["In", "1a", 0.2211, 0.4751, 0.6859], ["In", "1a", 0.7086, 0.4615, 0.1906], ["V", "1a", 0.51, 0.0433, 0.5572], ["O", "1a", 0.1424, 0.6129, 0.3916], ["O", "1a", 0.3074, 0.2309, 0.8511], ["O", "1a", 0.3768, 0.2051, 0.3535], ["O", "1a", 0.6232, 0.9632, 0.8582], ["O", "1a", 0.7528, 0.9523, 0.3745], ["O", "1a", 0.8749, 0.5299, 0.8453]], "relaxed_in": "r²SCAN+U (U = 1 eV on V)", "starting_structure": "a calculated one from the Alexandria database"}, "values": {"has_imaginary_modes": false, "highest_frequency_cm-1": 773, "optical_frequencies_at_gamma_cm-1": [108, 145, 160, 173, 185, 199, 205, 224, 239, 274, 282, 319, 350, 365, 374, 391, 401, 431, 442, 464, 496, 524, 555, 579, 611, 618, 712], "highest_longitudinal_frequency_at_gamma_cm-1": 773, "frequencies_at_zone_boundary_cm-1": {"q = (1/2, 0, 0)": [75, 89, 102, 110, 124, 144, 162, 174, 209, 222, 242, 255, 281, 294, 311, 345, 350, 370, 399, 423, 436, 456, 482, 507, 530, 552, 592, 622, 679, 736], "q = (1/2, 1/2, 1/2)": [80, 87, 104, 111, 133, 141, 170, 183, 186, 221, 235, 256, 290, 299, 324, 344, 360, 371, 394, 435, 458, 471, 490, 507, 531, 569, 574, 614, 664, 722], "q = (0, 1/2, 1/2)": [81, 93, 104, 111, 124, 134, 162, 181, 200, 232, 242, 261, 272, 291, 330, 340, 347, 373, 410, 431, 444, 461, 488, 509, 539, 570, 606, 619, 651, 708], "q = (1/2, 1/2, 0)": [82, 94, 100, 109, 120, 126, 166, 189, 198, 225, 246, 251, 278, 284, 320, 345, 358, 393, 394, 423, 434, 459, 471, 496, 524, 558, 600, 626, 650, 754], "q = (0, 1/2, 0)": [87, 104, 108, 113, 124, 136, 167, 173, 182, 216, 231, 266, 286, 300, 321, 338, 360, 380, 392, 408, 457, 466, 478, 511, 552, 565, 589, 621, 636, 726], "q = (1/2, 0, 1/2)": [88, 104, 110, 113, 125, 129, 165, 181, 189, 218, 237, 265, 282, 310, 338, 347, 358, 378, 406, 415, 453, 467, 492, 506, 539, 550, 579, 617, 655, 746], "q = (0, 0, 1/2)": [89, 90, 103, 112, 115, 130, 166, 194, 210, 225, 242, 253, 288, 299, 328, 354, 366, 376, 397, 417, 429, 445, 495, 525, 556, 570, 592, 603, 625, 746]}, "dispersion_cm-1": {"(ζ, 0, 0)": {"ζ = 0": [0, 0, 0, 109, 147, 161, 173, 185, 199, 205, 224, 247, 274, 302, 325, 350, 369, 383, 392, 402, 438, 463, 480, 503, 547, 566, 585, 618, 683, 728], "ζ = 1/4*": [51, 55, 101, 117, 130, 150, 164, 179, 197, 211, 223, 260, 278, 298, 320, 348, 365, 377, 400, 407, 435, 453, 481, 509, 538, 556, 590, 621, 681, 732], "ζ = 1/2": [75, 89, 102, 110, 124, 144, 162, 174, 209, 222, 242, 255, 281, 294, 311, 345, 350, 370, 399, 423, 436, 456, 482, 507, 530, 552, 592, 622, 679, 736]}, "(0, ζ, 0)": {"ζ = 0": [0, 0, 0, 114, 146, 160, 173, 187, 205, 213, 227, 246, 274, 293, 320, 359, 369, 374, 398, 401, 441, 464, 481, 501, 551, 579, 603, 618, 627, 726], "ζ = 1/4*": [61, 73, 105, 110, 129, 139, 163, 185, 195, 205, 236, 259, 280, 298, 315, 357, 365, 376, 392, 404, 442, 466, 481, 509, 552, 566, 597, 623, 632, 727], "ζ = 1/2": [87, 104, 108, 113, 124, 136, 167, 173, 182, 216, 231, 266, 286, 300, 321, 338, 360, 380, 392, 408, 457, 466, 478, 511, 552, 565, 589, 621, 636, 726]}, "(0, 0, ζ)": {"ζ = 0": [0, 0, 0, 119, 147, 161, 173, 188, 202, 217, 230, 269, 277, 282, 320, 353, 371, 387, 396, 421, 431, 446, 488, 497, 547, 579, 595, 611, 626, 740], "ζ = 1/4*": [49, 58, 95, 117, 133, 145, 157, 193, 206, 220, 239, 262, 278, 291, 325, 354, 373, 381, 395, 418, 435, 443, 491, 507, 552, 577, 594, 607, 626, 743], "ζ = 1/2": [89, 90, 103, 112, 115, 130, 166, 194, 210, 225, 242, 253, 288, 299, 328, 354, 366, 376, 397, 417, 429, 445, 495, 525, 556, 570, 592, 603, 625, 746]}}, "density_of_states": {"bin_width_cm-1": 40, "percent_of_modes": [0, 3, 10, 8, 7, 7, 6, 6, 7, 7, 6, 6, 6, 5, 5, 4, 3, 1, 3, 0]}, "mean_frequency_cm-1": 343, "mean_frequency_by_element_cm-1": {"Zn": 173, "In": 169, "V": 321, "O": 433}, "debye_temperature_of_the_mean_frequency_K": 658, "widest_gap_cm-1": 24, "branch_groups": [{"branches": 29, "range_cm-1": [0, 684], "kinetic_energy_percent": {"O": 59, "In": 21, "Zn": 10}}, {"branches": 1, "range_cm-1": [708, 773], "kinetic_energy_percent": {"O": 85, "V": 14}}], "zero_point_energy_meV_per_atom": 63.8, "vibrational_free_energy_meV_per_atom": {"50 K": 64, "100 K": 62, "200 K": 53, "298 K": 36, "600 K": -52, "1000 K": -225}, "vibrational_entropy_J_per_K_mol_atoms": {"50 K": 1.3, "100 K": 4.9, "200 K": 13.0, "298 K": 20.0, "600 K": 35.1, "1000 K": 47.3}, "isochoric_heat_capacity_J_per_K_mol_atoms": {"50 K": 3.0, "100 K": 8.0, "200 K": 15.5, "298 K": 19.4, "600 K": 23.3, "1000 K": 24.3}, "isochoric_specific_heat_at_298_K_J_per_g_K": 0.439, "mean_on_site_force_constant_N_per_m": {"Zn": 149, "In": 264, "V": 386, "O": 200}, "rms_displacement_along_one_axis_at_298_K_Å": {"Zn": 0.086, "In": 0.069, "V": 0.065, "O": 0.079}, "rms_displacement_along_one_axis_at_0_K_Å": {"Zn": 0.043, "In": 0.033, "V": 0.037, "O": 0.055}, "rms_displacement_by_axis_at_298_K_Å": {"Zn": {"a": 0.076, "b": 0.076, "c": 0.097}, "In": {"a": 0.065, "b": 0.067, "c": 0.07}, "V": {"a": 0.066, "b": 0.062, "c": 0.067}, "O": {"a": 0.075, "b": 0.077, "c": 0.082}}}, "ground_state": {"method": "r²SCAN+U", "program": "dft", "energy_above_hull_meV_per_atom": 57, "magnetic_order": "ferromagnetic"}, "notes_on_the_results": {"notes": ["The zone's boundary is listed only where a wave doubles the cell. The softest mode there has 53% of its kinetic energy on Zn and 36% on In. Zn moves furthest.", "The forces are those of its calculated ferromagnetic order at 0 K."]}, "run_times": {"this_property": ["r²SCAN+U single point, 280 runs (spin-polarised): from 12 s (10 atoms, 6×6×6 k-mesh) to 1.7 min (20 atoms, 108 k-points) on 16 vCPUs, summing to 2.4 h.", "PBEsol+U single point, 4 runs (10 atoms, spin-polarised): from 11 s (48 k-points, light settings) to 24 s (100 k-points) on 4 vCPUs (Intel Xeon), summing to 68 s.", "PBEsol+U single point (10 atoms, 7×7×7 k-mesh, spin-polarised): 20 s on 16 vCPUs (AMD EPYC).", "PBEsol+U search for the lowest filling of the orbitals, 2 runs (10 atoms, 3×3×3 k-mesh, spin-polarised, light settings): 10 to 22 s each on 4 vCPUs (Intel Xeon).", "PBEsol+U relaxation (10 atoms, 100 k-points, spin-polarised, 7 steps): 17 s on 16 vCPUs (AMD EPYC).", "PBEsol+U single point with band energies, 3 runs (10 atoms, 7×7×7 k-mesh, spin-polarised): from 17 s (bands at 23 k-points) to 26 s (bands at 263 k-points) on 16 vCPUs (AMD EPYC), summing to 60 s.", "PBEsol+U DFPT permittivity and Born charges with their ground state (10 atoms, 6×6×6 k-mesh, further k-points of its own for the field's response, spin-polarised): 91 s on 16 vCPUs (AMD EPYC).", "phonopy, phonon spectrum and thermal properties from given force constants (10 atoms): 6 s on 4 vCPUs (Intel Xeon).", "phonopy, phonon density of states from given force constants (10 atoms): 3 s on 4 vCPUs (Intel Xeon).", "phonopy, phonon dispersion from given force constants (10 atoms): 1 s on 4 vCPUs (Intel Xeon).", "Together these used 39 vCPU-hours."]}}